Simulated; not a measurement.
{"formula": "WPtAu", "space_group": "P4/nmm", "property": "Mössbauer parameters", "of": {"nucleus": "197Au"}, "method": {"name": "r²SCAN", "program": "dft", "known_error": "Those of linear gold(I) were 11 to 38% too small, and those of square-planar gold(III) up to 1.9 mm/s off, most of all where the measured one is near zero."}, "notes": ["Spin–orbit coupling is left out, which can move the gradients at and beside W, Pt and Au. In our tests it moved some heavy elements' by next to nothing, and Bi's in Bi₂Se₃ by over half."], "values": {"sites": {"Au": {"isomer_shift_mm_per_s": null, "quadrupole_splitting_mm_per_s": 0.72, "Vzz_1e21_V_per_m2": 6.81, "asymmetry": 0, "Vzz_axis": "along c"}}}, "structure": {"origin_choice": 2, "cell": {"a": 2.789, "c": 12.497}, "sites": [["W", "2c", 0.25, 0.25, 0.0863], ["Pt", "2c", 0.25, 0.25, 0.7653], ["Au", "2c", 0.25, 0.25, 0.4105]], "relaxed_in": "r²SCAN", "starting_structure": "a calculated one from the Alexandria database"}, "ground_state": {"method": "r²SCAN", "program": "dft", "energy_above_hull_meV_per_atom": 59, "magnetic_order": "none"}, "notes_on_the_results": {"notes": ["The parameters are for atoms at rest. Velocities are for the γ ray of 77.3 keV. The splitting has the sign of eQVzz, for the ground level's tabulated quadrupole moment Q of +547 mb (Stone, IAEA, INDC(NDS)-0833, 2021).", "At Au the isomer shift comes out as −0.14 mm/s.", "By Löwdin's projections in the DFT code, Au's d orbitals hold 9.75 electrons, and dxy + dx²−y² − (dxz + dyz)/2 − dz² is 0.00, with z along the axis of Vzz. These counts move charge from anions to cations, so they compare only between sites with like neighbours, and to about 0.03 electron. A positive imbalance makes Vzz more positive, but uneven p orbitals, which aren't counted, often outweigh it.", "The isomer shift is against a source in Pt, from the density at the nucleus by a straight line that is fitted to the measured shifts of 12 sites. It misses those by nearly a fifth of their range, so the shift isn't given as a value."]}, "run_times": {"this_property": ["r²SCAN single point with electric field gradients (6 atoms, 4,096 k-points): 81 s on 4 vCPUs (Intel Xeon).", "r²SCAN single point with electric field gradients on a coarser k-mesh as a check (6 atoms, 1,944 k-points): 51 s on 4 vCPUs (Intel Xeon).", "r²SCAN single point (6 atoms, 900 k-points): 16 s on 4 vCPUs (AMD EPYC).", "Together these used 9.9 vCPU-minutes."]}}